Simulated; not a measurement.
{"subject": "A step of wet etching: the Si–N bond of Si(OPO(OH)₂)(OH)₂–NHSiH₃, attacked in water by water, helped by NH₃, with 3 further water molecules", "context": "The cluster is a free molecule that stands for one site of nitride in phosphoric acid, with no lattice to hold it. The etchant is met in ammonia and the SC-1 clean. Clusters and etchants are crossed systematically, so this needn't be a workable etch, and one step's rate isn't a film's etch rate.", "cluster_smiles": "O=P(O)(O)O[Si:1](O)(O)[NH:2][SiH3]", "etchant_smiles": "[OH2:3].N", "numbered_atoms": "1 is the centre, 2 leaves it, and 3 or an atom like it attacks. Protons on N, O, S and halogens are free to move, so the names are of the starting forms.", "total_charge": 0, "method": {"search": "A learned potential (OrbMol-v2), with a correction for the solvent that we fitted to DFT, searched at random for the complexes, intermediates and saddles, with protons passing directly or by way of the other molecules. It kept only paths on which the named etchant breaks the named bond, though a water may bind the centre too, and which leave the cluster's other bonds whole. So an attack by another of the molecules, on another bond or on a capping group may be faster. Most of that search ran on a quicker network that we taught to copy the potential, which then refined the lowest. All structures are closed shells, so no path by way of radicals, or of the solid's own electrons and holes, was searched.", "structures_and_vibrations": "B3LYP-D4 in PySCF, in a C-PCM continuum of water with SMD's radii (but at least 2 Å for metals), then converged the lowest candidates, followed each saddle downhill to both its ends by relaxations in short steps, and gave the vibrations, by differences of its forces. Its basis is def2-SVP on H to F, and def2-TZVP on heavier atoms without the main groups' f functions, with diffuse functions on N, chalcogens and halogens. Every structure, vibration and energy here is from DFT or beyond. ", "energies": "Final energies are single points by PySCF, in the def2-TZVPD basis with density fitting, in SMD's continuum of water at 25 °C, with SMD18's radii for Br and I and at least 2 Å for each metal. Elements past Kr have def2's scalar-relativistic core potentials, and there is no other relativity, no spin–orbit coupling and no counterpoise correction. The second continuum is C-PCM, with 1.2 times the van der Waals radii (1.32 Å for H, and at least 2.4 Å for metals) and no surface tensions. The values in a vacuum are on the same structures. There most ions with two or more negative charges don't bind their last electrons, which only the basis holds in. CCSD(T) is a composite estimate of its basis limit in a vacuum, with ωB97M-V's solvation energy added: Hartree–Fock in quadruple zeta, MP2's correlation extrapolated from triple and quadruple zeta (both by PySCF), and Psi4's DLPNO-CCSD(T) less its local MP2 in triple zeta, with its normal cut-offs, but for a tight one on pairs and looser ones on triples. The bases are jun-cc-pV(n+d)Z for H, B to F and Al to Cl, cc-pwCVnZ for the d block, and aug-cc-pwCVnZ less its highest diffuse shell for the heavier p block, with core potentials from Cu on. The d block's outer cores and the heavier p block's d shells are correlated, and other cores are frozen. On 14 small reactions of ours, the local approximation was 0.014 eV (0.6% of their mean size) from canonical CCSD(T) on average, and at most 0.04 eV (3%), and bound every complex a little too weakly.", "charges_and_bond_orders": "Charges, Wiberg's bond orders (both in intrinsic atomic orbitals) and frontier levels are ωB97M-V's in SMD. Atoms are numbered by their lines in that point's own structure, and angles are in degrees.", "free_energies": "A free energy adds to each method's energy the zero-point and thermal terms of a rigid rotor and harmonic oscillator, with Grimme's free-rotor entropy for soft modes, at 1 mol/L. Each state is the lowest arrangement that was found for it, with no symmetry number or entropy of conformers, so values are for one bond. Changes of conformer and of hydrogen bonds, the moves of protons away from an intermediate's centre or within the reactants' and products' complexes, and a metal's uptake of water are all taken to be fast.", "barriers_and_rates": "The barrier is the largest rise in free energy along the path, from the separate reactants, their complex, or any intermediate that is reached before that rise's top. B3LYP-D4, with estimated thermal terms, judges which minima off the path are so reached. But where such a minimum seemed deep enough to raise the barrier, and its way in lay within about 30 kJ/mol of that top, ωB97M-V at 25 °C settles it for all methods. Every method's barrier is along the path that is lowest by ωB97M-V, which needn't be its own lowest. Rates are Eyring's, with no tunnelling or recrossing. The continuum is that of pure water at 25 °C at every temperature, which is a rough stand-in for a hot or concentrated bath, and its own entropy is counted in the energy. Bringing molecules together costs a gas's entropy here, so a barrier from the separate reactants probably grows too fast with temperature, by roughly 15 kJ/mol in 100 K, and these rates give no reliable activation energy."}, "known_errors": "These calculations missed their check against measurements, in every method. On 31 measured rates of molecules in water, ωB97M-V's barriers are 13 kJ/mol (17%) off on average, which is over a hundredfold in rate. It orders 49 of 53 clearly different pairs of molecules' rates rightly, but its differences are about as far off as the measured ones are large. Against 19 etch rates of Si, Ge and their compounds, each taken as one site's barrier, it's 27 kJ/mol (30%) off, and orders only 16 of 21 clear pairs rightly, so it doesn't predict selectivities. Its 22 activation energies are 30 kJ/mol (51%) too low on average. No molecule tested an oxidation, fluoride's attack on Si, or any bond of Si or Ge but Si–O, and nothing tested HfO₂, ZrO₂, a low-k film or any III–V compound but AlN. For Si–N bonds, ωB97M-V's barriers are 38 kJ/mol (40%) too low on average against six etch rates of silicon nitride, and they wrongly make it faster than silica in dilute HF. Water's own path also runs in such a bath, so a barrier above water's doesn't mean that this etchant slows the step. In our own tests, three new searches in place of the one, with an earlier and less thorough way of following them up, moved 102 barriers by 4 kJ/mol (6%) on average, 13 of them by over 10, and by at most 26. Converging and vibrating the structures again in a triple-zeta basis on every atom moved 21 smaller cases' barriers by 1.2 kJ/mol (1.4%) on average, and by at most 4. The forces leave out the grid's response. Adding it, on a finer grid, moved 34 structures' free energies by 0.3 kJ/mol on average (0.4% of a typical barrier), and by at most 3.", "separate_reactants": {"about": "The zero of every level is the cluster alone at 1 mol/L, and the etchant together with its waters at 1 mol/L, each in the continuum.", "cluster": {"centre": "Si6", "centre's_charge": 1.92, "centre's_neighbours": [{"atoms": "Si6–N9", "group": "NH(Si), which leaves", "length_ang": 1.685, "bond_order": 0.82, "charge": -1.21, "hydrogen_bonds_accepted": 0}, {"atoms": "Si6–O5", "group": "O(P)", "length_ang": 1.676, "bond_order": 0.62, "charge": -0.97, "hydrogen_bonds_accepted": 0, "angle_from_the_leaving_atom": 114}, {"atoms": "Si6–O7", "group": "OH", "length_ang": 1.639, "bond_order": 0.74, "charge": -0.89, "hydrogen_bonds_accepted": 1, "angle_from_the_leaving_atom": 113}, {"atoms": "Si6–O8", "group": "OH", "length_ang": 1.624, "bond_order": 0.79, "charge": -0.9, "hydrogen_bonds_accepted": 0, "angle_from_the_leaving_atom": 107}], "highest_filled_eV": -10.214, "lowest_empty_eV": 0.597}, "etchant_with_its_waters": {"molecules": "NH₃ + 4 H₂O", "highest_filled_eV": -10.638, "imaginary_modes_counted_as_real_per_cm": ["34i"]}}, "mechanism": "associative: the centre takes a new group, and the bond breaks afterwards", "lowest_path_found": [{"point": "the reactants' complex", "molecules": "Si₂H₇PNO₆⁻ + NH₄⁺ + 4 H₂O", "free_energy_at_25_C_kJ_per_mol": {"ωB97M-V": -56.1, "PBE0-D3(BJ)": -67.1, "r²SCAN-D4": -68.9, "LC-ωPBE-D3(BJ)": -60.6, "ωB97M-V in C-PCM": -46.2}, "energy_without_thermal_terms_by_ωB97M-V_kJ_per_mol": -130.7, "centre": "Si6", "centre's_charge": 1.88, "centre's_neighbours": [{"atoms": "Si6–N9", "group": "NH(Si), which leaves", "length_ang": 1.702, "bond_order": 0.79, "charge": -1.21, "hydrogen_bonds_accepted": 0}, {"atoms": "Si6–O5", "group": "O(P)", "length_ang": 1.649, "bond_order": 0.67, "charge": -0.99, "hydrogen_bonds_accepted": 0, "angle_from_the_leaving_atom": 102}, {"atoms": "Si6–O7", "group": "OH", "length_ang": 1.641, "bond_order": 0.75, "charge": -0.91, "hydrogen_bonds_accepted": 1, "angle_from_the_leaving_atom": 115}, {"atoms": "Si6–O8", "group": "OH", "length_ang": 1.628, "bond_order": 0.79, "charge": -0.93, "hydrogen_bonds_accepted": 0, "angle_from_the_leaving_atom": 115}], "imaginary_modes_counted_as_real_per_cm": ["5i"]}, {"point": "saddle 1", "what": "Between the two ends of its descents, Si6–O13 forms and H26 moves from O13 to O4.", "unstable_mode_per_cm": "113i", "that_mode_mostly_changes": ["Si6–O13"], "free_energy_at_25_C_kJ_per_mol": {"ωB97M-V": -3.0, "PBE0-D3(BJ)": -10.1, "r²SCAN-D4": -15.1, "LC-ωPBE-D3(BJ)": -9.5, "ωB97M-V in C-PCM": 16.6}, "energy_without_thermal_terms_by_ωB97M-V_kJ_per_mol": -79.2, "centre": "Si6", "centre's_charge": 1.89, "centre's_neighbours": [{"atoms": "Si6–N9", "group": "NH₂(Si), which leaves", "length_ang": 1.869, "bond_order": 0.51, "charge": -0.94, "hydrogen_bonds_accepted": 0}, {"atoms": "Si6–O5", "group": "O(P)", "length_ang": 1.621, "bond_order": 0.73, "charge": -0.99, "hydrogen_bonds_accepted": 0, "angle_from_the_leaving_atom": 97}, {"atoms": "Si6–O7", "group": "OH", "length_ang": 1.614, "bond_order": 0.81, "charge": -0.93, "hydrogen_bonds_accepted": 0, "angle_from_the_leaving_atom": 99}, {"atoms": "Si6–O8", "group": "OH", "length_ang": 1.63, "bond_order": 0.78, "charge": -0.9, "hydrogen_bonds_accepted": 0, "angle_from_the_leaving_atom": 95}, {"atoms": "Si6–O13", "group": "OH₂", "length_ang": 2.44, "bond_order": 0.17, "charge": -0.77, "hydrogen_bonds_accepted": 0, "angle_from_the_leaving_atom": 174}]}, {"point": "intermediate 1", "what": "an adduct", "molecules": "Si₂H₉PNO₇⁻ + NH₄⁺ + 3 H₂O", "free_energy_at_25_C_kJ_per_mol": {"ωB97M-V": -47.0, "PBE0-D3(BJ)": -50.1, "r²SCAN-D4": -58.1, "LC-ωPBE-D3(BJ)": -50.1, "ωB97M-V in C-PCM": -37.6}, "energy_without_thermal_terms_by_ωB97M-V_kJ_per_mol": -141.5, "centre": "Si6", "centre's_charge": 1.84, "centre's_neighbours": [{"atoms": "Si6–N9", "group": "NH₂(Si), which leaves", "length_ang": 2.039, "bond_order": 0.39, "charge": -0.94, "hydrogen_bonds_accepted": 0}, {"atoms": "Si6–O5", "group": "O(P)", "length_ang": 1.738, "bond_order": 0.56, "charge": -1.0, "hydrogen_bonds_accepted": 0, "angle_from_the_leaving_atom": 179}, {"atoms": "Si6–O7", "group": "OH", "length_ang": 1.671, "bond_order": 0.69, "charge": -0.9, "hydrogen_bonds_accepted": 1, "angle_from_the_leaving_atom": 84}, {"atoms": "Si6–O8", "group": "OH", "length_ang": 1.656, "bond_order": 0.74, "charge": -0.93, "hydrogen_bonds_accepted": 0, "angle_from_the_leaving_atom": 85}, {"atoms": "Si6–O13", "group": "OH", "length_ang": 1.679, "bond_order": 0.68, "charge": -0.88, "hydrogen_bonds_accepted": 1, "angle_from_the_leaving_atom": 90}]}, {"point": "saddle 2", "what": "Between the two ends of its descents, Si6–N9 breaks.", "unstable_mode_per_cm": "76i", "that_mode_mostly_changes": ["Si6–N9"], "free_energy_at_25_C_kJ_per_mol": {"ωB97M-V": -44.2, "PBE0-D3(BJ)": -43.6, "r²SCAN-D4": -53.2, "LC-ωPBE-D3(BJ)": -41.5, "ωB97M-V in C-PCM": -38.3}, "energy_without_thermal_terms_by_ωB97M-V_kJ_per_mol": -127.7, "centre": "Si6", "centre's_charge": 1.9, "centre's_neighbours": [{"atoms": "Si6–N9", "group": "NH₂(Si), which leaves", "length_ang": 2.662, "bond_order": 0.13, "charge": -1.0, "hydrogen_bonds_accepted": 0}, {"atoms": "Si6–O5", "group": "O(P)", "length_ang": 1.673, "bond_order": 0.64, "charge": -0.99, "hydrogen_bonds_accepted": 0, "angle_from_the_leaving_atom": 178}, {"atoms": "Si6–O7", "group": "OH", "length_ang": 1.648, "bond_order": 0.72, "charge": -0.9, "hydrogen_bonds_accepted": 1, "angle_from_the_leaving_atom": 79}, {"atoms": "Si6–O8", "group": "OH", "length_ang": 1.631, "bond_order": 0.78, "charge": -0.93, "hydrogen_bonds_accepted": 0, "angle_from_the_leaving_atom": 78}, {"atoms": "Si6–O13", "group": "OH", "length_ang": 1.646, "bond_order": 0.73, "charge": -0.88, "hydrogen_bonds_accepted": 1, "angle_from_the_leaving_atom": 80}]}, {"point": "the products' complex", "molecules": "SiH₄PO₇⁻ + SiH₅N + NH₄⁺ + 3 H₂O", "free_energy_at_25_C_kJ_per_mol": {"ωB97M-V": -81.1, "PBE0-D3(BJ)": -94.4, "r²SCAN-D4": -99.4, "LC-ωPBE-D3(BJ)": -85.7, "ωB97M-V in C-PCM": -74.7}, "energy_without_thermal_terms_by_ωB97M-V_kJ_per_mol": -155.7, "centre": "Si6", "centre's_charge": 1.94, "centre's_neighbours": [{"atoms": "Si6–N9", "group": "NH₂(Si), which leaves", "length_ang": 3.693, "bond_order": 0, "charge": -0.99, "hydrogen_bonds_accepted": 1}, {"atoms": "Si6–O5", "group": "O(P)", "length_ang": 1.649, "bond_order": 0.67, "charge": -1.0, "hydrogen_bonds_accepted": 0}, {"atoms": "Si6–O7", "group": "OH", "length_ang": 1.626, "bond_order": 0.76, "charge": -0.92, "hydrogen_bonds_accepted": 1}, {"atoms": "Si6–O8", "group": "OH", "length_ang": 1.625, "bond_order": 0.79, "charge": -0.94, "hydrogen_bonds_accepted": 0}, {"atoms": "Si6–O13", "group": "OH", "length_ang": 1.632, "bond_order": 0.76, "charge": -0.91, "hydrogen_bonds_accepted": 0}]}], "barrier": {"at_25_C_kJ_per_mol": {"ωB97M-V": 53.1, "PBE0-D3(BJ)": 57.0, "r²SCAN-D4": 53.9, "LC-ωPBE-D3(BJ)": 51.1, "ωB97M-V in C-PCM": 62.8}, "range_over_the_methods_kJ_per_mol": 11.7, "that_range_as_percent_of_ωB97M-V's_barrier": 22, "by_ωB97M-V_it_runs": "from the reactants' complex to saddle 1", "its_parts_by_ωB97M-V_kJ_per_mol": {"energy_in_a_vacuum": 107.6, "the_continuum": -56.1, "zero_point_energy": 0.7, "thermal_enthalpy": -1.3, "minus_T_times_entropy": 2.2}, "the_same_rise_by_the_structures'_B3LYP-D4_kJ_per_mol": 63.6}, "rates": [{"celsius": 25, "barrier_by_ωB97M-V_kJ_per_mol": 53.1, "log10_of_the_rate_per_second_with_1_mol_per_L_of_etchant": {"ωB97M-V": 3.5, "PBE0-D3(BJ)": 2.8, "r²SCAN-D4": 3.4, "LC-ωPBE-D3(BJ)": 3.8, "ωB97M-V in C-PCM": 1.8}, "log10_of_the_dilute_rate_constant_from_the_separate_reactants_by_ωB97M-V_L_per_mol_s": "so high that the reactants' meeting would limit it"}, {"celsius": 80, "barrier_by_ωB97M-V_kJ_per_mol": 53.7, "log10_of_the_rate_per_second_with_1_mol_per_L_of_etchant": {"ωB97M-V": 4.9, "PBE0-D3(BJ)": 4.3, "r²SCAN-D4": 4.8, "LC-ωPBE-D3(BJ)": 5.2, "ωB97M-V in C-PCM": 3.5}}], "another_path": {"mechanism": "associative: the centre takes a new group, and the bond breaks afterwards", "points": ["the reactants' complex", {"point": "saddle 3", "what": "Between the two ends of its descents, Si6–O13 forms.", "unstable_mode_per_cm": "128i", "that_mode_mostly_changes": ["Si6–O13"], "free_energy_at_25_C_kJ_per_mol": {"ωB97M-V": 2.7, "PBE0-D3(BJ)": -4.4, "r²SCAN-D4": -11.7, "LC-ωPBE-D3(BJ)": -0.9, "ωB97M-V in C-PCM": 16.3}, "energy_without_thermal_terms_by_ωB97M-V_kJ_per_mol": -86.0, "centre": "Si6", "centre's_charge": 1.88, "centre's_neighbours": [{"atoms": "Si6–N9", "group": "NH₂(Si), which leaves", "length_ang": 1.862, "bond_order": 0.52, "charge": -0.95, "hydrogen_bonds_accepted": 0}, {"atoms": "Si6–O5", "group": "O(P)", "length_ang": 1.618, "bond_order": 0.74, "charge": -1.0, "hydrogen_bonds_accepted": 0, "angle_from_the_leaving_atom": 99}, {"atoms": "Si6–O7", "group": "OH", "length_ang": 1.622, "bond_order": 0.8, "charge": -0.91, "hydrogen_bonds_accepted": 0, "angle_from_the_leaving_atom": 97}, {"atoms": "Si6–O8", "group": "OH", "length_ang": 1.633, "bond_order": 0.77, "charge": -0.89, "hydrogen_bonds_accepted": 0, "angle_from_the_leaving_atom": 94}, {"atoms": "Si6–O13", "group": "OH₂", "length_ang": 2.394, "bond_order": 0.19, "charge": -0.77, "hydrogen_bonds_accepted": 0, "angle_from_the_leaving_atom": 174}]}, {"point": "intermediate 2", "what": "an adduct", "molecules": "Si₂H₉PNO₇⁻ + NH₄⁺ + 3 H₂O", "free_energy_at_25_C_kJ_per_mol": {"ωB97M-V": -9.7, "PBE0-D3(BJ)": -20.1, "r²SCAN-D4": -27.4, "LC-ωPBE-D3(BJ)": -18.2, "ωB97M-V in C-PCM": 8.2}, "energy_without_thermal_terms_by_ωB97M-V_kJ_per_mol": -105.0, "centre": "Si6", "centre's_charge": 1.86, "centre's_neighbours": [{"atoms": "Si6–N9", "group": "NH₂(Si), which leaves", "length_ang": 1.944, "bond_order": 0.45, "charge": -0.94, "hydrogen_bonds_accepted": 0}, {"atoms": "Si6–O5", "group": "O(P)", "length_ang": 1.642, "bond_order": 0.7, "charge": -1.0, "hydrogen_bonds_accepted": 0, "angle_from_the_leaving_atom": 90}, {"atoms": "Si6–O7", "group": "OH", "length_ang": 1.659, "bond_order": 0.71, "charge": -0.89, "hydrogen_bonds_accepted": 1, "angle_from_the_leaving_atom": 88}, {"atoms": "Si6–O8", "group": "OH", "length_ang": 1.654, "bond_order": 0.74, "charge": -0.91, "hydrogen_bonds_accepted": 0, "angle_from_the_leaving_atom": 88}, {"atoms": "Si6–O13", "group": "OH₂", "length_ang": 1.883, "bond_order": 0.44, "charge": -0.72, "hydrogen_bonds_accepted": 0, "angle_from_the_leaving_atom": 176}]}, {"point": "saddle 4", "what": "Between the two ends of its descents, H17 moves from O11 to O1 and H29 moves from O13 to O11.", "unstable_mode_per_cm": "686i", "that_mode_mostly_changes": ["O13–H29", "O11–H29"], "free_energy_at_25_C_kJ_per_mol": {"ωB97M-V": -9.7, "PBE0-D3(BJ)": -23.1, "r²SCAN-D4": -33.3, "LC-ωPBE-D3(BJ)": -20.5, "ωB97M-V in C-PCM": 6.7}, "energy_without_thermal_terms_by_ωB97M-V_kJ_per_mol": -94.6, "centre": "Si6", "centre's_charge": 1.85, "centre's_neighbours": [{"atoms": "Si6–N9", "group": "NH₂(Si), which leaves", "length_ang": 1.986, "bond_order": 0.42, "charge": -0.93, "hydrogen_bonds_accepted": 0}, {"atoms": "Si6–O5", "group": "O(P)", "length_ang": 1.656, "bond_order": 0.67, "charge": -1.0, "hydrogen_bonds_accepted": 0, "angle_from_the_leaving_atom": 87}, {"atoms": "Si6–O7", "group": "OH", "length_ang": 1.67, "bond_order": 0.71, "charge": -0.9, "hydrogen_bonds_accepted": 1, "angle_from_the_leaving_atom": 86}, {"atoms": "Si6–O8", "group": "OH", "length_ang": 1.663, "bond_order": 0.72, "charge": -0.9, "hydrogen_bonds_accepted": 0, "angle_from_the_leaving_atom": 86}, {"atoms": "Si6–O13", "group": "OH", "length_ang": 1.79, "bond_order": 0.54, "charge": -0.81, "hydrogen_bonds_accepted": 1, "angle_from_the_leaving_atom": 177}], "other_changing_bonds": [{"atoms": "O1–H17", "length_ang": 1.414, "bond_order": 0.26}, {"atoms": "O11–H17", "length_ang": 1.071, "bond_order": 0.58}, {"atoms": "O11–H29", "length_ang": 1.168, "bond_order": 0.46}, {"atoms": "O13–H29", "length_ang": 1.259, "bond_order": 0.38}]}, "intermediate 1", "saddle 2", "the products' complex"], "barrier_at_25_C_kJ_per_mol": {"ωB97M-V": 58.8, "PBE0-D3(BJ)": 62.7, "r²SCAN-D4": 57.2, "LC-ωPBE-D3(BJ)": 59.7, "ωB97M-V in C-PCM": 62.4}}, "net_reaction": {"about": "That bond's reaction with the neutral reagent, between separate molecules in the continuum with no explicit water, each at 1 mol/L but for water, which is pure. Against eight measured equilibria, ωB97M-V's net reactions are 28 kJ/mol (109%) too favourable for the four in which HF replaces a borate's OH, and 6 (47%) off on average for the rest.", "smiles": "O + O=P(O)(O)O[Si](O)(O)N[SiH3] >> N[SiH3] + O=P(O)(O)O[Si](O)(O)O", "free_energy_at_25_C_kJ_per_mol": {"ωB97M-V": -34.3, "PBE0-D3(BJ)": -31.5, "r²SCAN-D4": -37.9, "LC-ωPBE-D3(BJ)": -29.1, "CCSD(T)": -34.0, "ωB97M-V in C-PCM": -39.6}, "energy_without_thermal_terms_by_ωB97M-V_kJ_per_mol": -15.3}, "other_saddles_or_held_points": {"about": "These are the structures' own B3LYP-D4 energies, with no thermal terms, above the reactants' complex. None is on the paths above.", "list": [{"between": ["intermediate 1", "an adduct"], "is_a_saddle": true, "energy_kJ_per_mol": 64.9, "changing_bonds_ang": ["O–H 1.05", "O–H 1.22", "O–H 1.45", "O–H 1.20"]}, {"between": ["the reactants' complex", "an adduct"], "is_a_saddle": true, "energy_kJ_per_mol": 72.9, "changing_bonds_ang": ["Si–O 2.25"]}, {"between": ["an adduct", "an adduct"], "is_a_saddle": true, "energy_kJ_per_mol": 76.1, "changing_bonds_ang": ["O–H 1.33", "O–H 1.11"]}]}, "starts_in_the_search": 10671, "series": ["Si(OH)₂R–NHSiH₃, in which what changes is the group R on the centre", "Si(OPO(OH)₂)(OH)₂–NHSiH₃ with each etchant"], "structures_ang": {"the separate cluster": ["O -1.229 -2.379 0.938", "P -1.022 -1.959 -0.573", "O -1.813 -2.811 -1.470", "O 0.541 -1.938 -0.850", "O -1.355 -0.430 -0.660", "Si -0.827 0.918 0.184", "O -0.561 0.235 1.651", "O -2.023 2.013 0.113", "N 0.556 1.636 -0.457", "Si 2.231 1.179 -0.323", "H -0.925 -1.688 1.571", "H 0.982 -2.806 -0.837", "H -0.129 0.725 2.366", "H -2.939 1.748 0.288", "H 0.372 2.398 -1.115", "H 2.731 0.523 -1.558", "H 3.053 2.390 -0.082", "H 2.358 0.244 0.815"], "the reactants' complex": ["O 2.417 -1.290 0.570", "P 1.722 0.037 0.656", "O 2.533 1.289 0.500", "O 0.931 0.166 2.043", "O 0.573 0.022 -0.460", "Si -0.928 0.621 -0.788", "O -1.027 2.196 -0.340", "O -2.069 -0.103 0.120", "N -1.062 0.346 -2.463", "Si 0.162 -0.247 -3.541", "O -1.471 -2.715 0.457", "N -0.787 2.390 2.481", "O 0.939 -3.231 -0.623", "O 1.326 3.389 -0.695", "O -0.443 -1.898 2.847", "H -1.611 2.153 3.045", "H 0.430 -0.664 2.341", "H -0.222 2.746 -0.566", "H -1.983 -1.086 0.206", "H -1.962 0.557 -2.895", "H -0.391 -0.181 -4.915", "H 1.399 0.570 -3.471", "H 0.542 -1.654 -3.250", "H -0.621 -2.955 -0.009", "H -2.071 -3.467 0.344", "H -1.056 2.498 1.480", "H -0.370 3.258 2.833", "H -0.095 1.614 2.520", "H 0.952 -3.029 -1.571", "H 1.504 -2.527 -0.206", "H 1.636 3.438 -1.612", "H 1.843 2.646 -0.281", "H 0.120 -2.602 3.206", "H -0.861 -2.286 2.038"], "saddle 1": ["O 2.136 -0.985 -0.302", "P 0.700 -1.460 -0.159", "O -0.111 -1.330 -1.448", "O 0.549 -2.817 0.505", "O 0.036 -0.378 0.889", "Si -1.316 0.016 1.691", "O -2.693 0.071 0.850", "O -1.366 -0.223 3.303", "N -0.969 1.849 1.803", "Si -0.062 2.581 0.386", "O 2.894 1.068 -1.852", "N 0.486 0.604 -3.233", "O -1.689 -2.393 1.799", "O 3.241 0.121 1.926", "O -2.758 -1.429 -1.311", "H -0.180 1.383 -3.213", "H 2.644 0.302 -1.265", "H 4.133 -0.248 2.000", "H -1.554 -1.138 3.565", "H -1.862 2.345 1.938", "H 1.354 2.238 0.572", "H -0.659 2.012 -0.833", "H -0.296 4.036 0.479", "H 3.711 0.794 -2.294", "H -2.803 -0.533 0.054", "H -0.879 -2.741 1.322", "H 0.178 -0.162 -2.562", "H 1.423 0.927 -2.901", "H -2.448 -2.669 1.263", "H 0.555 0.242 -4.189", "H -0.443 2.040 2.669", "H 2.857 -0.308 1.119", "H -1.764 -1.476 -1.416", "H -3.044 -2.342 -1.157"], "intermediate 1": ["O -3.323 1.515 -1.100", "P -1.881 1.667 -0.702", "O -1.288 2.913 -1.523", "O -1.601 1.847 0.781", "O -1.040 0.453 -1.227", "Si -0.097 -0.875 -0.618", "O -0.239 -0.472 0.998", "O -1.062 -2.037 -1.295", "N 1.009 -2.441 0.077", "Si 0.296 -3.323 1.480", "O -3.511 -1.033 -2.167", "N 1.978 0.696 2.270", "O 1.247 -0.306 -1.450", "O 1.393 2.457 -1.510", "O 0.873 3.014 1.203", "H 1.681 1.657 1.953", "H 1.423 1.471 -1.567", "H 1.996 2.789 -2.192", "H -1.918 -1.695 -1.648", "H 1.168 -3.084 -0.707", "H 0.790 -4.718 1.422", "H 0.783 -2.665 2.707", "H -1.174 -3.305 1.383", "H -3.522 -0.119 -1.785", "H -0.772 0.353 1.137", "H -4.265 -1.487 -1.761", "H 2.886 0.453 1.859", "H 1.244 0.043 1.923", "H 2.076 -0.801 -1.415", "H 2.044 0.654 3.291", "H 1.944 -2.111 0.347", "H -0.295 2.875 -1.576", "H -0.048 2.661 1.129", "H 1.202 2.953 0.282"], "saddle 2": ["O -3.358 1.687 -1.254", "P -1.939 1.835 -0.802", "O -1.296 3.095 -1.551", "O -1.681 1.916 0.688", "O -1.078 0.627 -1.377", "Si -0.219 -0.669 -0.760", "O -0.349 -0.455 0.868", "O -1.007 -1.947 -1.397", "N 1.211 -2.718 0.157", "Si 0.443 -3.402 1.575", "O -3.531 -1.041 -2.031", "N 1.933 0.586 2.166", "O 1.248 -0.295 -1.405", "O 1.391 2.574 -1.485", "O 0.830 2.967 1.250", "H 1.625 1.560 1.903", "H 1.474 1.598 -1.563", "H 2.035 2.951 -2.103", "H -1.935 -1.715 -1.665", "H 1.181 -3.319 -0.670", "H 0.916 -4.782 1.872", "H 0.776 -2.542 2.732", "H -1.020 -3.461 1.362", "H -3.552 -0.092 -1.762", "H -0.866 0.368 1.067", "H -4.255 -1.458 -1.540", "H 2.827 0.364 1.715", "H 1.193 -0.054 1.817", "H 2.005 -0.861 -1.200", "H 2.034 0.499 3.182", "H 2.192 -2.473 0.317", "H -0.303 3.038 -1.575", "H -0.099 2.651 1.137", "H 1.170 2.968 0.330"], "the products' complex": ["O 1.260 -1.232 -1.654", "P 1.587 -0.689 -0.295", "O 3.158 -0.451 -0.238", "O 1.115 -1.477 0.900", "O 0.994 0.801 -0.195", "Si -0.120 1.724 0.598", "O -1.611 1.105 0.399", "O 0.324 1.906 2.151", "N -1.868 -1.518 0.878", "Si -2.570 -2.365 -0.479", "O -2.579 1.258 -2.178", "N -0.180 0.354 -3.363", "O -0.200 3.186 -0.123", "O 1.569 -0.233 3.198", "O 4.003 0.416 2.117", "H -0.360 -0.158 -4.232", "H -2.327 1.219 -1.225", "H 1.304 -0.692 4.009", "H 0.749 1.147 2.630", "H -0.862 -1.691 1.021", "H -2.542 -3.846 -0.345", "H -1.810 -1.985 -1.690", "H -3.983 -1.932 -0.605", "H -3.322 0.643 -2.270", "H -1.760 0.115 0.606", "H 3.204 0.241 2.668", "H -1.092 0.649 -2.938", "H 0.373 1.189 -3.584", "H 0.549 3.793 -0.037", "H 0.363 -0.259 -2.696", "H -2.350 -1.647 1.771", "H 1.371 -0.842 2.432", "H 3.499 -0.108 0.645", "H 4.112 1.380 2.125"], "saddle 3": ["O 2.808 1.484 -0.119", "P 1.890 0.327 -0.457", "O 1.216 0.463 -1.827", "O 2.512 -1.045 -0.253", "O 0.683 0.414 0.653", "Si -0.920 0.327 0.849", "O -1.862 0.196 -0.465", "O -1.499 0.940 2.248", "N -1.049 -1.441 1.417", "Si -0.455 -1.837 3.094", "O 1.573 3.534 1.027", "N -0.256 -1.681 -2.600", "O -0.893 2.663 0.326", "O 0.675 -2.930 -0.234", "O -0.923 1.915 -2.322", "H 0.327 -0.819 -2.379", "H 1.851 4.346 0.579", "H 1.005 -3.791 0.060", "H -1.597 1.903 2.286", "H -2.024 -1.759 1.320", "H -1.535 -1.497 4.036", "H -0.171 -3.286 3.096", "H 0.767 -1.046 3.317", "H 2.088 2.796 0.585", "H -1.707 0.814 -1.222", "H -0.942 2.751 -0.647", "H -0.056 -2.377 -1.855", "H -0.009 -2.065 -3.517", "H -0.008 3.041 0.577", "H -1.252 -1.439 -2.587", "H -0.501 -2.041 0.749", "H 1.455 -2.293 -0.217", "H -0.044 1.440 -2.258", "H -1.145 1.993 -3.261"], "intermediate 2": ["O 3.003 -0.739 -0.089", "P 1.678 -1.477 -0.198", "O 1.075 -1.375 -1.609", "O 1.708 -2.902 0.330", "O 0.672 -0.656 0.784", "Si -0.822 0.020 0.882", "O -1.500 0.749 -0.445", "O -1.536 0.022 2.375", "N -0.032 1.741 1.322", "Si -1.034 3.219 1.061", "O 2.448 1.868 -0.199", "N 0.734 1.216 -2.361", "O -1.696 -1.595 0.464", "O -0.509 -3.617 1.553", "O -1.367 -2.200 -2.032", "H 0.878 0.178 -2.200", "H 2.765 0.919 -0.130", "H -0.378 -3.545 2.511", "H -2.159 -0.694 2.562", "H 0.270 1.690 2.302", "H -2.431 2.922 1.426", "H -0.487 4.274 1.944", "H -0.892 3.611 -0.353", "H 3.206 2.431 0.013", "H -2.136 0.257 -0.983", "H -1.312 -2.396 0.967", "H 0.868 1.472 -3.343", "H 1.414 1.714 -1.754", "H -1.662 -1.872 -0.516", "H -0.217 1.452 -2.052", "H 0.858 1.835 0.788", "H 0.383 -3.399 1.136", "H -1.402 -3.155 -2.197", "H -0.390 -1.967 -1.959"], "saddle 4": ["O 2.359 0.677 -1.885", "P 1.185 -0.273 -1.610", "O -0.063 0.097 -2.421", "O 1.554 -1.739 -1.738", "O 0.808 -0.071 -0.054", "Si -0.177 0.725 1.013", "O -1.828 0.689 0.756", "O 0.513 1.237 2.437", "N -0.414 -1.023 1.925", "Si 0.967 -1.625 2.912", "O 2.282 2.750 -0.527", "N -2.202 -1.273 -1.419", "O 0.033 2.340 0.271", "O -0.301 -3.053 -0.270", "O -1.258 2.428 -2.082", "H -2.503 -0.677 -0.635", "H 2.394 1.869 -1.126", "H -0.182 -4.013 -0.275", "H 0.790 2.165 2.457", "H -1.261 -0.983 2.504", "H 0.856 -1.046 4.264", "H 0.843 -3.099 2.985", "H 2.231 -1.258 2.250", "H 2.932 2.703 0.193", "H -2.218 1.483 0.362", "H -0.485 2.490 -0.569", "H -1.458 -0.742 -1.951", "H -2.996 -1.522 -2.015", "H 1.212 2.604 -0.081", "H -1.746 -2.122 -1.031", "H -0.606 -1.728 1.193", "H 0.439 -2.673 -0.820", "H -0.793 1.572 -2.317", "H -0.907 3.092 -2.694"]}, "run_times": ["search by a learned potential (OrbMol-v2) plus a model of solvation (34 atoms): 948 s on 32 vCPUs (Intel Xeon).", "convergence of saddles, with the descents to their ends, by B3LYP-D4 in C-PCM water, in PySCF, 7 runs (34 atoms): 641 to 2,757 s each on 16 vCPUs (AMD EPYC, Intel Xeon).", "relaxation of the lowest candidates by B3LYP-D4 in C-PCM water, in PySCF, 4 runs (34 atoms): 638 to 891 s each on 16 vCPUs (AMD EPYC, Intel Xeon).", "vibrations by B3LYP-D4 in C-PCM water, in PySCF, 8 runs (34 atoms): 1,107 to 2,298 s each on 32 vCPUs (AMD EPYC, Intel Xeon).", "def2-TZVPD single points in PySCF, in four functionals in SMD water, and in ωB97M-V also in C-PCM and a vacuum, 11 runs (34 atoms): 944 to 1,286 s each on 8 vCPUs (AMD EPYC, Intel Xeon).", "search by a learned potential (OrbMol-v2) plus a model of solvation, 3 runs (14 to 18 atoms): 189 to 433 s each on 16 vCPUs (AMD EPYC).", "relaxation of the lowest candidates by B3LYP-D4 in C-PCM water, in PySCF, 2 runs (14 to 18 atoms): 173 to 240 s each on 8 vCPUs (AMD EPYC, Intel Xeon).", "vibrations by B3LYP-D4 in C-PCM water, in PySCF, 2 runs (14 to 18 atoms): 196 to 286 s each on 16 vCPUs (AMD EPYC).", "relaxation of the lowest candidates by B3LYP-D4 in C-PCM water, in PySCF, 3 runs (3 to 16 atoms): 17 to 155 s each on 4 vCPUs (AMD EPYC).", "vibrations by B3LYP-D4 in C-PCM water, in PySCF, 3 runs (3 to 16 atoms): 7 to 267 s each on 4 vCPUs (AMD EPYC).", "search by a learned potential (OrbMol-v2) plus a model of solvation, 2 runs (3 to 7 atoms): 10 to 22 s each on 4 vCPUs (AMD EPYC).", "def2-TZVPD single points in PySCF, in four functionals in SMD water, and in ωB97M-V also in C-PCM and a vacuum, 5 runs (3 to 18 atoms): 18 to 383 s each on 4 vCPUs (AMD EPYC)."]}